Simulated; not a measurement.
{"formula": "NaCoMnCl6", "space_group": "C2/c", "property": "band gap", "method": {"name": "HSE06, without phonons or spin–orbit coupling", "program": "dft", "known_error": "In our tests on 44 magnetic insulators of 3d metals, HSE06 missed the measured gap, mostly an edge of absorption, by 0.7 eV on average, and was usually too wide."}, "notes": ["The least direct gap is taken within one spin.", "HSE06's band edges were sought on its k-mesh, at points where the ground state's bands lie at or near their edges, and where its own levels pointed to a narrower gap. So a place that symmetry doesn't fix is usually taken from those bands, and is only rough.", "Coordinates of k are in the reciprocal axes of the conventional cell.", "The remaining notes are on the crystal's structure and ground state.", "r²SCAN+U can choose the wrong magnetic order, or give one to a crystal that really has none."], "caution": "The crystal's structure or ground state is in some doubt; see the notes after the results.", "structure": {"cell": {"a": 6.445, "b": 10.575, "c": 12.248, "beta": 91.97}, "sites": [["Na", "4a", 0, 0, 0], ["Co", "4e", 0, 0.3188, 0.25], ["Mn", "4e", 0, 0.6614, 0.25], ["Cl", "8f", 0.1352, 0.4998, 0.8607], ["Cl", "8f", 0.1731, 0.1869, 0.8564], ["Cl", "8f", 0.1758, 0.1732, 0.3672]], "relaxed_in": "r²SCAN+U (U = 2.3 eV on Co and 1.7 eV on Mn)", "starting_structure": "a calculated one from the Alexandria database"}, "values": {"band_gap_eV": 1.79, "gap_type": "indirect", "valence_top_at": "Γ", "conduction_bottom_at": "near k = (0, 0.58, 0)", "least_direct_gap_eV": 1.85, "least_direct_gap_at": "zone-boundary point k = (0.5, 0.5, −0.5)", "sizes_of_the_largest_moments_within_atomic_spheres_μB": {"Mn": 3.77, "Co": 2.67}}, "ground_state": {"method": "r²SCAN+U", "program": "dft", "energy_above_hull_meV_per_atom": 12, "band_gap_eV": 0.71, "magnetic_order": "ferrimagnetic", "kind_of_order_is_decided_in_this_method": false}, "notes_on_the_results": {"notes": ["Both edges belong to the majority spin.", "The remaining notes are on the crystal's structure and ground state.", "The crystal's relaxation began in space group P-31c with 18 atoms in the primitive cell, and didn't keep that symmetry.", "The magnetic order is undecided, since the lowest states are too close to rank with confidence."]}, "run_times": {"this_property": ["HSE06 single point with band energies (18 atoms, 24 k-points, bands at 7 k-points, spin-polarised): 3.1 min on 16 vCPUs (Intel Xeon)."]}}